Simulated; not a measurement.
{"formula": "YCuZn6", "space_group": "R-3m", "property": "optical response and colour of a metal", "method": {"name": "r²SCAN", "program": "dft", "known_error": "In our tests on 21 metals, its reflectance near 633 nm missed the measured one by 4 percentage points in the median, but by 19 to 28 in copper, TiN and AuAl₂, and in an earlier test by 38 in VN."}, "notes": ["The spectrum is that of independent particles, without local fields or spin–orbit coupling. The free electrons' damping isn't calculated, but taken as 0.1 eV. The transitions between bands are smeared by 0.1 eV, and their lifetimes, which would smooth peaks and dips, are left out.", "A reflectance is a flat surface's at normal incidence, and the colour is that of its mirror reflection in daylight. They and ε are means over polarisations. The film is free-standing and has that mean ε, and the sunlight is AM1.5G. The sphere is far smaller than the wavelength, and a value for a range is a mean over photon energy. The dip is the lowest clear local minimum from 390 to 750 nm, and its place is only rough.", "The lowest plasmon is taken as the first energy at which ε₁ rises through zero with an ε₂ under 2, or under 5 if that zero is sharp. The strongest peak of energy loss can lie far higher. Over 8 eV ε₁ often grazes zero, so the plasmon can be many eV wide, and another zero could have counted. Its energy hasn't been tested against measurement."], "structure": {"cell": {"a": 4.192, "c": 25.229}, "sites": [["Y", "3a", 0, 0, 0], ["Cu", "3b", 0, 0, 0.5], ["Zn", "6c", 0, 0, 0.1338], ["Zn", "6c", 0, 0, 0.2444], ["Zn", "6c", 0, 0, 0.4029]], "relaxed_in": "r²SCAN", "starting_structure": "a calculated one from the Alexandria database"}, "values": {"unscreened_plasma_energy_of_free_electrons_eV": 5.57, "least_unscreened_plasma_energy_over_polarisations_eV": 4.03, "polarisation_of_plasmon_and_onset": "across c", "lowest_plasmon_eV": 13.3, "interband_onset_eV": null, "reflectance_percent": {"450 nm": 59, "550 nm": 53, "633 nm": 60, "650 nm": 64}, "permittivity_at_633_nm": {"ε1": -7.6, "ε2": 12}, "dip_in_reflectance": {"wavelength_nm": 570, "reflectance_percent": 52}, "interband_ε2": {"0.5 eV": 77, "0.75 eV": 72, "1 eV": 66, "1.25 eV": 37, "1.5 eV": 23, "2 eV": 12, "3 eV": 15, "5 eV": 4.8}, "plasmonic_quality_−ε1/ε2_at_633_nm": 0.61, "colour_CIELAB": {"L*": 79, "a*": 3, "b*": -4, "C*": 5}, "sunlight_absorbed_by_an_opaque_piece_percent": 30, "daylight_through_a_10_nm_film_percent": 28, "width_of_hyperbolic_range_eV": 0.0, "absorption_of_a_small_sphere_in_water_um2_per_um3": {"400 to 700 nm": 16, "700 to 1350 nm": 3.0}, "mean_interband_ε2_from_800_to_2500_nm": 55}, "ground_state": {"method": "r²SCAN", "program": "dft", "energy_above_hull_meV_per_atom": 115, "magnetic_order": "none"}, "notes_on_the_results": {"notes": ["The free electrons' plasma energy is 5.57 eV (6.2 across c and 4.0 along c). The plasmon is given for light polarised across c, where the crystal conducts best. That polarisation's ε₁ first rises through zero at 2.11 eV, but with an ε₂ of 12 that is too damped to count as a plasmon. The lowest zero that is sharp, or has little loss, is the plasmon at 13.30 eV.", "Up to 8 eV, the mean ε₂ of the transitions between bands has a local peak of 19 at 2.5 eV. For light polarised across c, the ε₂ of the transitions between bands is already over 1 at 0.3 eV, the lowest energy that is looked at, so no onset is given. A clear window, in which it stays under 1 just above the plasmon, is looked for only where the plasmon lies under 5 eV.", "At 633 nm, by axis, ε is −5.0 + 10i across c and −13 + 17i along c. Depending on the polarisation, it reflects 55% across c and 69% along c, a contrast of 13 points by the unrounded values.", "Between 0.5 and 5 eV, a small sphere of it in water absorbs with its most prominent peak at 2.00 eV, where its cross-section for each volume is 17 μm² per μm³ and ε is −3.5 + 10i for the polarisation that absorbs most. By 5 eV that cross-section has risen further, to 96. The sphere's plasmon needs ε₁ near −3.5 and a small ε₂.", "From 2.12 eV to 2.50 eV, ε₁ is negative for one polarisation and positive for another, and that is the widest of several such stretches. But to count as hyperbolic it has to be larger in size than ε₂ in both, and no such range is 0.05 eV wide. Within that stretch it comes nearest at 2.24 eV, where ε is 2.7 + 16i across c and −9.2 + 17i along c."]}, "run_times": {"this_property": ["r²SCAN single point with independent-particle optics (8 atoms, 512 k-points, 96 bands, k·p interpolation between the k-points): 42 s on 4 vCPUs (AMD EPYC)."]}}